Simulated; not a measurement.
{"formula": "SrAgAsO4", "space_group": "Cmcm", "property": "Bader charges", "method": {"name": "r²SCAN, with Bader's analysis of the density", "program": "our DFT code", "known_error": "In our tests on over 100 crystals, our DFT code's and VASP's mean charges of an element differed by 0.01 e in the median, and by about 0.3 e at most, in perchlorates, where our DFT code's match a calculation with all the electrons."}, "notes": ["Sites are numbered by element in the order of the structure's list, and are given only where an element's atoms differ by 0.05 e or more.", "A Bader charge is not an oxidation state: in a salt it's usually smaller, and in an alloy it also counts how the atoms share the space.", "Our own script averages the atoms' charges, and gives any maximum of the density on a bond between two like atoms of a non-metal or metalloid to those atoms.", "The remaining notes are on the crystal's structure and ground state.", "r²SCAN puts Cu's and Ag's filled d levels too high, so such a compound's gap is typically 0.8 to 1.5 eV too narrow, and can close."], "structure": {"cell": {"a": 6.1, "b": 9.677, "c": 7.206}, "sites": [["Ag", "4c", 0, 0.3146, 0.25], ["Sr", "4a", 0, 0, 0], ["As", "4c", 0, 0.647, 0.25], ["O", "8f", 0, 0.2521, 0.5593], ["O", "8g", 0.2231, 0.541, 0.25]], "relaxed_in": "r²SCAN", "starting_structure": "a calculated one, made by putting other elements into a structure from the Materials Project or the Crystallography Open Database and relaxing it with the learned potential PET-OMat"}, "values": {"mean_charges_e": {"Ag": 0.66, "Sr": 1.67, "As": 2.81, "O": -1.28}, "charges_of_unlike_sites_e": {"O1": -1.26, "O2": -1.31}, "mean_basin_volumes_Å3": {"Ag": 20.3, "Sr": 16.7, "As": 7.7, "O": 15.4}}, "ground_state": {"method": "r²SCAN", "program": "our DFT code", "energy_above_hull_meV_per_atom": 37, "magnetic_order": "none"}, "run_times": {"this_property": ["Our DFT code, r²SCAN single point with Bader charges (14 atoms, 180 k-points): 16 s on 4 vCPUs (AMD EPYC)."]}}